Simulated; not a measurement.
{"material": "amorphous Ge₄₃Sb₂₅Se₃₂", "family": "selector and phase-change alloys", "design": {"base": "Ge", "second": "Sb", "second_percent": 25, "third": "Se", "third_percent": 32, "fourth": null, "fourth_percent": 0}, "nominal_atomic_percent": {"Ge": 43.0, "Sb": 25.0, "Se": 32.0}, "method": "A learned potential (a NEP) cooled 6 melts of about 100 atoms (starting temperature 1200 K) at 0.7 K/ps, under 0.3 GPa, and another, PET-MAD, annealed them. r²SCAN+rVV10 then relaxed each glass's atoms and volume at 0 K. The melts were cooled under a load, which was chosen to bring six trial glasses near their measured densities. So fast a quench leaves more disorder than a real glass has, and the composition may really crystallise or unmix. The cells were relaxed in r²SCAN+rVV10 at one k-point, without spin, first by VASP and then more tightly by our DFT code, which moved a cell's atoms by up to 0.09 Å. The density, the neighbours, the spectrum and HSE06's levels are our DFT code's, of the cells as it left them. The moduli, the formation energy and any dielectric constant are VASP's, of the cells as VASP had left them. A cell counts as relaxed if no force is over 0.15 eV/Å. A learned potential proposes how the ions follow a strain or a field, and directions in which it slides are pinned. That can leave one cell's modulus a fifth too high. The moduli are Voigt's averages, an upper bound. Neighbours are counted within 0.4 Å of the sum of their covalent radii but not across four-membered rings, and their means are over the atoms. The mean bond length averages each kind of bond's median. The formation energy is from the elements' crystals and molecules, whose runs had their own cutoff and k-meshes, with no correction. The electrons' responses are plain r²SCAN's. The spectrum is our DFT code's, of independent electrons on a 2×2×2 mesh, with the empty bands raised by HSE06's shift. Tauc's line is fitted where α is 100,000 to 400,000 per cm. The index is at 1550 nm, from that spectrum alone. The index leaves out the defects' absorption, below the Tauc gap or under 0.25 eV in r²SCAN. A nearly gapless cell's index can be a fifth from the others'. In plain r²SCAN the mean gap of the cells is 0.45 eV at Γ, but 0.17 eV on the spectrum's mesh, so a gap at Γ can overstate a cell's band gap.", "check_against_measurements": {"summary": "Against measurements on chalcogenide films and glasses, this method's mean error, and its root-mean-square error in a change, were: density 3% low and 4% (32 cases, and 1 with no value); Young's modulus 14% low and 20% (32 cases); index 7% high and 11% (18 cases); dielectric constant κ 4% high and 24% (8 cases, and 2 with no value); Tauc gap 22% low and 29% (27 cases). Over amorphous materials of all sorts, they were 1% high and 2% for 50 bond lengths, and 1% high and 13% for 53 coordination numbers. Between like materials the Tauc gap did no better than predicting no change. There were too few cases to judge dielectric constant κ. No formation energy or thermal conductivity was compared. The check didn't have our DFT code's relaxation, spectra and levels, so the errors with those are untested.", "properties": {"density": {"bar": "met", "least_change_taken_as_resolved": "10%"}, "Young's modulus": {"bar": "missed, with an error in a change of 20%, against a bar of 13% and 44% for predicting no change", "least_change_taken_as_resolved": "22%"}, "refractive index": {"bar": "missed, with an error in a change of 11%, against a bar of 3.5% and 22% for predicting no change", "least_change_taken_as_resolved": "13%"}, "mean bond length": {"bar": "missed, with an error in a change of 2.7% among films, against a bar of 2% and 22% for predicting no change", "least_change_taken_as_resolved": "4%"}, "mean coordination number": {"bar": "missed, with an error in a change of 13% (15% among films), against a bar of 10% and 69% for predicting no change", "least_change_taken_as_resolved": "17%"}}, "failed": {"Tauc gap, between like materials": "an error in a change of 29%, against a bar of 9% and 24% for predicting no change"}}, "density_g_per_cm3": {"mean": 5.258, "standard_error": 0.024, "cells": 6}, "youngs_modulus_gpa": null, "refractive_index": null, "tauc_gap_ev": {"mean": 0.501, "standard_error": 0.04, "cells": 6}, "mean_coordination": {"mean": 3.14, "standard_error": 0.009, "cells": 6}, "mean_bond_length_angstrom": {"mean": 2.569, "standard_error": 0.003, "cells": 6}, "formation_energy_ev_per_atom": {"mean": -0.013, "standard_error": 0.003, "cells": 6}, "reuss_lower_bound_on_youngs_modulus_gpa": null, "neighbours": {"Ge": {"Ge": {"number": 1.682, "median_distance_angstrom": 2.488}, "Sb": {"number": 0.841, "median_distance_angstrom": 2.695}, "Se": {"number": 1.314, "median_distance_angstrom": 2.436}}, "Sb": {"Ge": {"number": 1.447, "median_distance_angstrom": 2.695}, "Sb": {"number": 1.133, "median_distance_angstrom": 2.894}, "Se": {"number": 0.56, "median_distance_angstrom": 2.657}}, "Se": {"Ge": {"number": 1.766, "median_distance_angstrom": 2.436}, "Sb": {"number": 0.438, "median_distance_angstrom": 2.657}}}, "spectrum": {"note": "Near and below the gap it includes the defect states that so fast a quench leaves. There one cell's transition can dominate, and so coarse a mesh can exaggerate it. Points that those lowest transitions dominate are left out.", "photon_energy_ev": [1.0, 1.5, 2.0, 2.5, 3.0, 3.5], "epsilon_2": [6.814, 10.373, 12.836, 14.43, 15.374, 15.212]}, "each_cells_hse06_gap_between_levels_at_gamma_ev": [0.502, 0.683, 0.707, 0.54, 0.813, 0.57], "hse06_shift_of_the_spectrum_ev": 0.268, "each_cells_refractive_index": [4.288, null, null, 4.395, 4.421, 4.331], "notes_on_the_results": {"why_null": "Values of refractive_index and each_cells_refractive_index that aren't known to be sound are left out. Values of youngs_modulus_gpa and reuss_lower_bound_on_youngs_modulus_gpa that aren't known to be sound are left out.", "remarks": ["Cell 1 gave no response to a field. As VASP had left it, its ε∞ was very uneven or far too large, as a level in the gap can make it, and is left out.", "Cell 2 gave no response to a field. As VASP had left it, its gap in r²SCAN is under 0.25 eV on the spectrum's finer mesh, which is too narrow for a finite field, and its response is left out.", "Cell 3 gave no response to a field. As VASP had left it, its gap in r²SCAN is under 0.25 eV on the spectrum's finer mesh, which is too narrow for a finite field, and its response is left out.", "Cell 4 gave no response to a field. As VASP had left it, its gap in r²SCAN is under 0.25 eV, which is too narrow for a finite field.", "HSE06's highest filled and lowest empty levels at Γ may be a defect's.", "HSE06's shift is how much further apart it puts the six levels on each side of the gap, on average, than r²SCAN does.", "Tauc's line is fitted to the cells' mean r²SCAN spectrum of independent electrons, raised by HSE06's shift, where α is 100,000 to 400,000 cm⁻¹.", "The cells that have a spectrum have a mean density of 5.258 g/cm³."]}, "run_times": ["melt and quench on a learned NEP in LAMMPS, and an anneal on PET-MAD-S 1.6, 6 runs (97 to 103 atoms): 904 to 1,416 s each on 4 vCPUs (AMD EPYC).", "r²SCAN+rVV10 relaxation in our DFT code, 6 runs (97 to 103 atoms): 51 to 92 s each on 8 vCPUs (AMD EPYC).", "r²SCAN optical spectrum and HSE06 levels in our DFT code, 6 runs (97 to 103 atoms): 96 to 172 s each on 16 vCPUs (AMD EPYC, Intel Xeon)."]}